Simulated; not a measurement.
{"material": "amorphous Ti₀.₉Ba₀.₁O₁.₆₃N₀.₁₈ on 4H-SiC", "family": "amorphous insulators on GaN and silicon carbide", "design": {"channel": "4H-SiC", "host": "Ti", "guest": "Ba", "share": 0.1, "nitrogen": 0.1}, "what": "one periodic stack of amorphous Ti₀.₉Ba₀.₁O₁.₆₃N₀.₁₈ and 4H-SiC(0001), with two interfaces", "formula": "Ba4Ti32C120H24N8O68Si120", "method": "Quenched from the melt with the learned potential PET-MAD, and partly relaxed in r²SCAN with the channel's inner planes held. The barriers use this stack's line-up, HSE06 edges for the channel, and dielectric-dependent PBE0 edges for the vibrating glass. The channel is two mirrored halves, whose backs are capped with hydrogen and face each other across a gap.", "check_against_measurements": {"summary": "Barriers for holes were compared with 18 photoemission values from three groups, mostly of simple oxides on GaN. A change of insulator within one group's values was 0.63 eV off, against 1.03 eV for predicting no change, but among the metal oxides alone it was hardly better than predicting no change. Barriers for electrons failed the same check (1.6 eV off, no better than no change), and oxynitrides, the interface's own dipole and the other properties are unchecked.", "properties": {"barrier for holes": {"bar": "missed, with an error in a change of 0.63 eV, where 0.5 was allowed and predicting no change gives 1.03", "least_change_taken_as_resolved": "0.65 eV"}}, "failed": {"barrier for electrons": "an error in a change of 1.63 eV, against a bar of 0.50 and 1.60 for predicting no change"}}, "known_limit": "Against 12 measured cases on GaN and SiC, ten of this method's conduction edges were within about 0.8 eV, as often high as low. MgO's was about 3 eV too low, and that of an oxide of Al and Ti 1.5 eV too high. So a change in the barrier for electrons between insulators was no better than predicting none.", "caveats": ["By our own rule, a cell is partly crystallised if its cations' strongest Bragg peak is over half a perfect crystal's. Glassy ones have 0.15 to 0.4 of it, and some lie between.", "The hybrid's gaps of these glasses can miss those of real films by about 2 eV either way. Silica's is 9.9 eV against a measured 8.9 (Afanas'ev and Stesmans, 2000), and MgO's barriers on GaN are 2.3 eV for holes and 0.1 for electrons, against a measured 1.2 and 2.8 (Supardan and colleagues, 2019)."], "quench_ps": 13.8, "partly_crystallised": false, "strongest_bragg_peak_of_the_cations": 0.232, "barriers_ev": {"electrons": -0.319, "holes": 1.316}, "r2scan_gap_at_one_k_point_ev": 1.982, "largest_force_left_ev_angstrom": 0.05, "structure_from_learned_potential": {"lattice_angstrom": [[9.228, 5.328, 0.0], [-9.228, 5.328, 0.0], [0.0, 0.0, 45.1]], "sites_fractional": [["Si", 0.9984, 0.4988, 0.6073], ["Si", 0.1686, 0.8367, 0.607], ["Si", 0.0024, 0.001, 0.6071], ["Si", 0.1652, 0.3338, 0.606], ["Si", 0.3343, 0.6705, 0.6071], ["Si", 0.3319, 0.1717, 0.609], ["Si", 0.5029, 0.507, 0.6086], ["Si", 0.671, 0.8387, 0.6067], ["Si", 0.5004, 0.0071, 0.6057], ["Si", 0.6673, 0.3375, 0.6099], ["Si", 0.8371, 0.6704, 0.6079], ["Si", 0.8305, 0.1671, 0.6084], ["C", 0.1662, 0.6677, 0.5939], ["C", 0.3323, 0.0052, 0.5932], ["C", 0.1665, 0.1684, 0.5933], ["C", 0.3336, 0.5024, 0.5942], ["C", 0.5021, 0.8377, 0.5932], ["C", 0.4997, 0.3374, 0.5951], ["C", 0.6697, 0.6703, 0.5938], ["C", 0.8363, 0.004, 0.5939], ["C", 0.6683, 0.1713, 0.5938], ["C", 0.834, 0.5026, 0.5942], ["C", 0.002, 0.8355, 0.5933], ["C", 0.9979, 0.3325, 0.5932], ["Si", 0.1664, 0.6667, 0.5519], ["Si", 0.3329, 0.0013, 0.5517], ["Si", 0.1668, 0.1667, 0.5516], ["Si", 0.3335, 0.5003, 0.5519], ["Si", 0.5003, 0.834, 0.5516], ["Si", 0.4999, 0.334, 0.5527], ["Si", 0.6672, 0.6669, 0.5519], ["Si", 0.8338, 0.0009, 0.5518], ["Si", 0.6673, 0.1679, 0.552], ["Si", 0.8331, 0.5003, 0.5523], ["Si", 0.0003, 0.8335, 0.5516], ["Si", 0.9991, 0.3327, 0.5516], ["C", 0.1667, 0.5, 0.538], ["C", 0.3333, 0.8333, 0.538], ["C", 0.1667, 1.0, 0.538], ["C", 0.3333, 0.3333, 0.538], ["C", 0.5, 0.6667, 0.538], ["C", 0.5, 0.1667, 0.538], ["C", 0.6667, 0.5, 0.538], ["C", 0.8333, 0.8333, 0.538], ["C", 0.6667, 1.0, 0.538], ["C", 0.8333, 0.3333, 0.538], ["C", 0.0, 0.6667, 0.538], ["C", 0.0, 0.1667, 0.538], ["Si", 0.1667, 0.5, 0.496], ["Si", 0.3333, 0.8333, 0.496], ["Si", 0.1667, 1.0, 0.496], ["Si", 0.3333, 0.3333, 0.496], ["Si", 0.5, 0.6667, 0.496], ["Si", 0.5, 0.1667, 0.496], ["Si", 0.6667, 0.5, 0.496], ["Si", 0.8333, 0.8333, 0.496], ["Si", 0.6667, 1.0, 0.496], ["Si", 0.8333, 0.3333, 0.496], ["Si", 0.0, 0.6667, 0.496], ["Si", 0.0, 0.1667, 0.496], ["C", 0.1667, 0.6667, 0.482], ["C", 0.3333, 0.0, 0.482], ["C", 0.1667, 0.1667, 0.482], ["C", 0.3333, 0.5, 0.482], ["C", 0.5, 0.8333, 0.482], ["C", 0.5, 0.3333, 0.482], ["C", 0.6667, 0.6667, 0.482], ["C", 0.8333, 0.0, 0.482], ["C", 0.6667, 0.1667, 0.482], ["C", 0.8333, 0.5, 0.482], ["C", 0.0, 0.8333, 0.482], ["C", 0.0, 0.3333, 0.482], ["Si", 0.1667, 0.6667, 0.4401], ["Si", 0.3333, 0.0, 0.4401], ["Si", 0.1667, 0.1667, 0.4401], ["Si", 0.3333, 0.5, 0.4401], ["Si", 0.5, 0.8333, 0.4401], ["Si", 0.5, 0.3333, 0.4401], ["Si", 0.6667, 0.6667, 0.4401], ["Si", 0.8333, 0.0, 0.4401], ["Si", 0.6667, 0.1667, 0.4401], ["Si", 0.8333, 0.5, 0.4401], ["Si", 0.0, 0.8333, 0.4401], ["Si", 0.0, 0.3333, 0.4401], ["C", 1.0, 0.5, 0.4263], ["C", 0.1667, 0.8333, 0.4263], ["C", 0.0, 0.0, 0.4263], ["C", 0.1667, 0.3333, 0.4263], ["C", 0.3333, 0.6667, 0.4263], ["C", 0.3333, 0.1667, 0.4263], ["C", 0.5, 0.5, 0.4263], ["C", 0.6667, 0.8333, 0.4263], ["C", 0.5, 1.0, 0.4263], ["C", 0.6667, 0.3333, 0.4263], ["C", 0.8333, 0.6667, 0.4263], ["C", 0.8333, 0.1667, 0.4263], ["Si", 1.0, 0.5, 0.3843], ["Si", 0.1667, 0.8333, 0.3843], ["Si", 0.0, 0.0, 0.3843], ["Si", 0.1667, 0.3333, 0.3843], ["Si", 0.3333, 0.6667, 0.3843], ["Si", 0.3333, 0.1667, 0.3843], ["Si", 0.5, 0.5, 0.3843], ["Si", 0.6667, 0.8333, 0.3843], ["Si", 0.5, 1.0, 0.3843], ["Si", 0.6667, 0.3333, 0.3843], ["Si", 0.8333, 0.6667, 0.3843], ["Si", 0.8333, 0.1667, 0.3843], ["C", 0.1667, 0.6667, 0.3703], ["C", 0.3333, 0.0, 0.3703], ["C", 0.1667, 0.1667, 0.3703], ["C", 0.3333, 0.5, 0.3703], ["C", 0.5, 0.8333, 0.3703], ["C", 0.5, 0.3333, 0.3703], ["C", 0.6667, 0.6667, 0.3703], ["C", 0.8333, 0.0, 0.3703], ["C", 0.6667, 0.1667, 0.3703], ["C", 0.8333, 0.5, 0.3703], ["C", 0.0, 0.8333, 0.3703], ["C", 0.0, 0.3333, 0.3703], ["H", 0.1667, 0.6667, 0.3466], ["H", 0.3333, 0.0, 0.3466], ["H", 0.1667, 0.1667, 0.3466], ["H", 0.3333, 0.5, 0.3466], ["H", 0.5, 0.8333, 0.3466], ["H", 0.5, 0.3333, 0.3466], ["H", 0.6667, 0.6667, 0.3466], ["H", 0.8333, 0.0, 0.3466], ["H", 0.6667, 0.1667, 0.3466], ["H", 0.8333, 0.5, 0.3466], ["H", 0.0, 0.8333, 0.3466], ["H", 0.0, 0.3333, 0.3466], ["Si", 0.9979, 0.4992, 0.9991], ["Si", 0.164, 0.8302, 0.9994], ["Si", 0.9968, 0.9978, 0.0012], ["Si", 0.1632, 0.3334, 0.9996], ["Si", 0.3301, 0.6644, 0.9997], ["Si", 0.332, 0.1664, 0.0012], ["Si", 0.4945, 0.4989, 0.9996], ["Si", 0.6671, 0.835, 0.9998], ["Si", 0.5015, 0.0003, 0.0013], ["Si", 0.6659, 0.332, 0.0003], ["Si", 0.8335, 0.6653, 0.999], ["Si", 0.8317, 0.1658, 0.0011], ["C", 0.1645, 0.665, 0.0137], ["C", 0.3314, 0.9979, 0.0136], ["C", 0.1644, 0.1665, 0.0137], ["C", 0.3297, 0.4989, 0.0143], ["C", 0.4979, 0.8308, 0.0136], ["C", 0.4997, 0.3339, 0.0137], ["C", 0.6658, 0.6657, 0.0126], ["C", 0.8324, 0.0005, 0.0149], ["C", 0.6668, 0.1674, 0.0149], ["C", 0.8322, 0.4994, 0.0136], ["C", 0.9988, 0.8318, 0.0139], ["C", 0.9977, 0.3334, 0.0139], ["Si", 0.1662, 0.6662, 0.0556], ["Si", 0.3327, 0.9993, 0.0557], ["Si", 0.1662, 0.1669, 0.0558], ["Si", 0.3326, 0.4999, 0.0558], ["Si", 0.4995, 0.8324, 0.0557], ["Si", 0.5003, 0.3338, 0.0557], ["Si", 0.6667, 0.6665, 0.0552], ["Si", 0.8332, 0.0001, 0.0562], ["Si", 0.667, 0.1671, 0.0563], ["Si", 0.8333, 0.5, 0.0556], ["Si", 0.9997, 0.8327, 0.0557], ["Si", 0.9998, 0.3337, 0.0557], ["C", 0.1667, 0.5, 0.0697], ["C", 0.3333, 0.8333, 0.0697], ["C", 0.1667, 1.0, 0.0697], ["C", 0.3333, 0.3333, 0.0697], ["C", 0.5, 0.6667, 0.0697], ["C", 0.5, 0.1667, 0.0697], ["C", 0.6667, 0.5, 0.0697], ["C", 0.8333, 0.8333, 0.0697], ["C", 0.6667, 1.0, 0.0697], ["C", 0.8333, 0.3333, 0.0697], ["C", 0.0, 0.6667, 0.0697], ["C", 0.0, 0.1667, 0.0697], ["Si", 0.1667, 0.5, 0.1117], ["Si", 0.3333, 0.8333, 0.1117], ["Si", 0.1667, 1.0, 0.1117], ["Si", 0.3333, 0.3333, 0.1117], ["Si", 0.5, 0.6667, 0.1117], ["Si", 0.5, 0.1667, 0.1117], ["Si", 0.6667, 0.5, 0.1117], ["Si", 0.8333, 0.8333, 0.1117], ["Si", 0.6667, 1.0, 0.1117], ["Si", 0.8333, 0.3333, 0.1117], ["Si", 0.0, 0.6667, 0.1117], ["Si", 0.0, 0.1667, 0.1117], ["C", 0.1667, 0.6667, 0.1256], ["C", 0.3333, 0.0, 0.1256], ["C", 0.1667, 0.1667, 0.1256], ["C", 0.3333, 0.5, 0.1256], ["C", 0.5, 0.8333, 0.1256], ["C", 0.5, 0.3333, 0.1256], ["C", 0.6667, 0.6667, 0.1256], ["C", 0.8333, 0.0, 0.1256], ["C", 0.6667, 0.1667, 0.1256], ["C", 0.8333, 0.5, 0.1256], ["C", 0.0, 0.8333, 0.1256], ["C", 0.0, 0.3333, 0.1256], ["Si", 0.1667, 0.6667, 0.1675], ["Si", 0.3333, 0.0, 0.1675], ["Si", 0.1667, 0.1667, 0.1675], ["Si", 0.3333, 0.5, 0.1675], ["Si", 0.5, 0.8333, 0.1675], ["Si", 0.5, 0.3333, 0.1675], ["Si", 0.6667, 0.6667, 0.1675], ["Si", 0.8333, 0.0, 0.1675], ["Si", 0.6667, 0.1667, 0.1675], ["Si", 0.8333, 0.5, 0.1675], ["Si", 0.0, 0.8333, 0.1675], ["Si", 0.0, 0.3333, 0.1675], ["C", 1.0, 0.5, 0.1813], ["C", 0.1667, 0.8333, 0.1813], ["C", 0.0, 0.0, 0.1813], ["C", 0.1667, 0.3333, 0.1813], ["C", 0.3333, 0.6667, 0.1813], ["C", 0.3333, 0.1667, 0.1813], ["C", 0.5, 0.5, 0.1813], ["C", 0.6667, 0.8333, 0.1813], ["C", 0.5, 1.0, 0.1813], ["C", 0.6667, 0.3333, 0.1813], ["C", 0.8333, 0.6667, 0.1813], ["C", 0.8333, 0.1667, 0.1813], ["Si", 1.0, 0.5, 0.2233], ["Si", 0.1667, 0.8333, 0.2233], ["Si", 0.0, 0.0, 0.2233], ["Si", 0.1667, 0.3333, 0.2233], ["Si", 0.3333, 0.6667, 0.2233], ["Si", 0.3333, 0.1667, 0.2233], ["Si", 0.5, 0.5, 0.2233], ["Si", 0.6667, 0.8333, 0.2233], ["Si", 0.5, 1.0, 0.2233], ["Si", 0.6667, 0.3333, 0.2233], ["Si", 0.8333, 0.6667, 0.2233], ["Si", 0.8333, 0.1667, 0.2233], ["C", 0.1667, 0.6667, 0.2373], ["C", 0.3333, 0.0, 0.2373], ["C", 0.1667, 0.1667, 0.2373], ["C", 0.3333, 0.5, 0.2373], ["C", 0.5, 0.8333, 0.2373], ["C", 0.5, 0.3333, 0.2373], ["C", 0.6667, 0.6667, 0.2373], ["C", 0.8333, 0.0, 0.2373], ["C", 0.6667, 0.1667, 0.2373], ["C", 0.8333, 0.5, 0.2373], ["C", 0.0, 0.8333, 0.2373], ["C", 0.0, 0.3333, 0.2373], ["H", 0.1667, 0.6667, 0.261], ["H", 0.3333, 0.0, 0.261], ["H", 0.1667, 0.1667, 0.261], ["H", 0.3333, 0.5, 0.261], ["H", 0.5, 0.8333, 0.261], ["H", 0.5, 0.3333, 0.261], ["H", 0.6667, 0.6667, 0.261], ["H", 0.8333, 0.0, 0.261], ["H", 0.6667, 0.1667, 0.261], ["H", 0.8333, 0.5, 0.261], ["H", 0.0, 0.8333, 0.261], ["H", 0.0, 0.3333, 0.261], ["O", 0.4016, 0.6295, 0.8526], ["O", 0.1548, 0.003, 0.9187], ["O", 0.832, 0.166, 0.6454], ["Ti", 0.3401, 0.4886, 0.935], ["O", 0.5858, 0.1569, 0.7197], ["O", 0.5446, 0.8827, 0.6835], ["O", 0.6729, 0.3292, 0.9635], ["Ti", 0.1645, 0.1575, 0.6722], ["N", 0.667, 0.0648, 0.7968], ["O", 0.3126, 0.8112, 0.908], ["N", 0.1614, 0.4959, 0.9169], ["O", 0.8937, 0.5146, 0.8629], ["Ti", 0.6696, 0.9056, 0.7791], ["O", 0.0101, 0.6807, 0.9149], ["O", 0.1521, 0.817, 0.9631], ["O", 0.4119, 0.3994, 0.808], ["O", 0.857, 0.6896, 0.6441], ["N", 0.3484, 0.6895, 0.6455], ["O", 0.8684, 0.4697, 0.7301], ["Ti", 0.6131, 0.1366, 0.8279], ["O", 0.4691, 0.1158, 0.9176], ["Ti", 0.804, 0.4817, 0.9354], ["Ti", 0.558, 0.658, 0.8739], ["O", 0.1725, 0.6627, 0.851], ["O", 0.1318, 0.9986, 0.6936], ["Ti", 0.1121, 0.0189, 0.8491], ["Ti", 0.0439, 0.5884, 0.7205], ["O", 0.4694, 0.9302, 0.8496], ["O", 0.2282, 0.9398, 0.8681], ["Ba", 0.1482, 0.3666, 0.864], ["Ti", 0.3062, 0.4433, 0.7853], ["O", 0.9765, 0.0746, 0.8552], ["Ti", 0.3415, 0.7402, 0.8329], ["O", 0.8615, 0.8561, 0.9177], ["Ti", 0.5079, 0.6964, 0.6642], ["O", 0.4776, 0.6192, 0.9103], ["Ti", 0.0087, 0.3313, 0.6643], ["O", 0.7342, 0.0257, 0.7185], ["Ti", 0.8279, 0.9866, 0.9381], ["O", 0.0305, 0.7306, 0.6974], ["O", 0.1199, 0.278, 0.7848], ["O", 0.6949, 0.4663, 0.9062], ["Ti", 0.3943, 0.9754, 0.8833], ["O", 0.5239, 0.0171, 0.9658], ["Ti", 0.5232, 0.974, 0.7205], ["O", 0.4239, 0.1334, 0.81], ["Ti", 0.3524, 0.8588, 0.6619], ["O", 0.3609, 0.9613, 0.752], ["O", 0.5098, 0.5379, 0.6446], ["Ti", 0.1865, 0.9042, 0.7266], ["O", 0.2767, 0.2059, 0.853], ["O", 0.8329, 0.1641, 0.964], ["O", 0.6647, 0.3406, 0.8242], ["Ba", 0.778, 0.636, 0.8142], ["O", 0.1523, 0.3209, 0.6432], ["O", 0.6766, 0.0123, 0.9155], ["O", 0.1546, 0.3388, 0.9634], ["Ti", 0.2831, 0.0008, 0.7887], ["Ti", 0.0624, 0.0818, 0.7782], ["Ti", 0.641, 0.1384, 0.9367], ["O", 0.4981, 0.8309, 0.7524], ["O", 0.2664, 0.3071, 0.6974], ["Ti", 0.7393, 0.3393, 0.877], ["O", 0.1823, 0.0487, 0.7532], ["O", 0.9778, 0.1547, 0.6864], ["O", 0.9829, 0.9837, 0.9647], ["O", 0.2064, 0.5677, 0.7427], ["Ti", 0.784, 0.9948, 0.6824], ["O", 0.4699, 0.4945, 0.964], ["Ti", 0.322, 0.1664, 0.9262], ["O", 0.4851, 0.0129, 0.6417], ["Ti", 0.2844, 0.472, 0.7164], ["O", 0.309, 0.6186, 0.7969], ["O", 0.5234, 0.1985, 0.8667], ["O", 0.0121, 0.9954, 0.6436], ["Ti", 0.0376, 0.6955, 0.8717], ["Ba", 0.5818, 0.3746, 0.6911], ["O", 0.685, 0.8573, 0.9642], ["O", 0.1808, 0.8392, 0.6436], ["O", 0.3136, 0.3253, 0.9143], ["Ti", 0.9939, 0.3205, 0.9341], ["O", 0.3317, 0.1709, 0.9652], ["Ti", 0.9674, 0.8276, 0.672], ["O", 0.6369, 0.7665, 0.8026], ["O", 0.995, 0.4973, 0.9624], ["O", 0.9981, 0.4744, 0.6433], ["N", 0.1135, 0.9956, 0.8081], ["O", 0.693, 0.847, 0.8691], ["Ti", 0.1899, 0.6692, 0.9338], ["O", 0.283, 0.8344, 0.8019], ["O", 0.5712, 0.5015, 0.8563], ["O", 0.847, 0.6619, 0.9625], ["Ti", 0.4745, 0.3138, 0.8393], ["O", 0.6677, 0.3423, 0.645], ["N", 0.8155, 0.3216, 0.9163], ["Ti", 0.0041, 0.843, 0.9367], ["O", 0.3176, 0.6559, 0.963], ["O", 0.4478, 0.6038, 0.7001], ["Ba", 0.8491, 0.2474, 0.7551], ["O", 0.312, 0.1779, 0.6453], ["O", 0.0913, 0.4462, 0.6974], ["Ti", 0.2955, 0.7473, 0.7651], ["O", 0.9678, 0.797, 0.8544], ["N", 0.7673, 0.1853, 0.8595], ["O", 0.8731, 0.9907, 0.7692], ["N", 0.9503, 0.1596, 0.9111], ["O", 0.827, 0.8508, 0.6905], ["N", 0.115, 0.7417, 0.7507], ["Ti", 0.8108, 0.0505, 0.8764], ["O", 0.6783, 0.8445, 0.6432], ["O", 0.3235, 0.8837, 0.7012], ["O", 0.3713, 0.4437, 0.7488]]}, "structure_after_r2scan": {"lattice_angstrom": [[9.228, 5.328, 0.0], [-9.228, 5.328, 0.0], [0.0, 0.0, 45.1]], "sites_fractional": [["Si", 0.9987, 0.4969, 0.6075], ["Si", 0.1681, 0.8348, 0.607], ["Si", 0.0024, 0.9989, 0.6068], ["Si", 0.165, 0.3317, 0.6061], ["Si", 0.3335, 0.668, 0.607], ["Si", 0.3324, 0.1703, 0.6087], ["Si", 0.5029, 0.5051, 0.6083], ["Si", 0.6709, 0.8365, 0.6069], ["Si", 0.5004, 0.0045, 0.6056], ["Si", 0.6674, 0.3356, 0.6097], ["Si", 0.8375, 0.6684, 0.6076], ["Si", 0.8307, 0.1653, 0.6081], ["C", 0.1658, 0.6662, 0.594], ["C", 0.3326, 0.0034, 0.5934], ["C", 0.1667, 0.1669, 0.5933], ["C", 0.3331, 0.5003, 0.5941], ["C", 0.502, 0.8355, 0.5933], ["C", 0.5001, 0.336, 0.595], ["C", 0.6699, 0.6688, 0.5938], ["C", 0.8361, 0.0019, 0.594], ["C", 0.668, 0.1692, 0.5938], ["C", 0.8344, 0.5007, 0.5942], ["C", 0.0022, 0.8339, 0.5931], ["C", 0.9983, 0.3311, 0.5932], ["Si", 0.1662, 0.6663, 0.5519], ["Si", 0.3329, 0.001, 0.5517], ["Si", 0.1668, 0.1665, 0.5516], ["Si", 0.3333, 0.4999, 0.5519], ["Si", 0.5004, 0.8336, 0.5517], ["Si", 0.4999, 0.3337, 0.5526], ["Si", 0.6673, 0.6667, 0.552], ["Si", 0.8338, 0.0005, 0.5518], ["Si", 0.6672, 0.1675, 0.552], ["Si", 0.8333, 0.5, 0.5522], ["Si", 0.0004, 0.8332, 0.5516], ["Si", 0.9991, 0.3325, 0.5516], ["C", 0.1667, 0.5, 0.538], ["C", 0.3333, 0.8333, 0.538], ["C", 0.1667, 1.0, 0.538], ["C", 0.3333, 0.3333, 0.538], ["C", 0.5, 0.6667, 0.538], ["C", 0.5, 0.1667, 0.538], ["C", 0.6667, 0.5, 0.538], ["C", 0.8333, 0.8333, 0.538], ["C", 0.6667, 1.0, 0.538], ["C", 0.8333, 0.3333, 0.538], ["C", 0.0, 0.6667, 0.538], ["C", 0.0, 0.1667, 0.538], ["Si", 0.1667, 0.5, 0.496], ["Si", 0.3333, 0.8333, 0.496], ["Si", 0.1667, 1.0, 0.496], ["Si", 0.3333, 0.3333, 0.496], ["Si", 0.5, 0.6667, 0.496], ["Si", 0.5, 0.1667, 0.496], ["Si", 0.6667, 0.5, 0.496], ["Si", 0.8333, 0.8333, 0.496], ["Si", 0.6667, 1.0, 0.496], ["Si", 0.8333, 0.3333, 0.496], ["Si", 0.0, 0.6667, 0.496], ["Si", 0.0, 0.1667, 0.496], ["C", 0.1667, 0.6667, 0.482], ["C", 0.3333, 0.0, 0.482], ["C", 0.1667, 0.1667, 0.482], ["C", 0.3333, 0.5, 0.482], ["C", 0.5, 0.8333, 0.482], ["C", 0.5, 0.3333, 0.482], ["C", 0.6667, 0.6667, 0.482], ["C", 0.8333, 0.0, 0.482], ["C", 0.6667, 0.1667, 0.482], ["C", 0.8333, 0.5, 0.482], ["C", 0.0, 0.8333, 0.482], ["C", 0.0, 0.3333, 0.482], ["Si", 0.1667, 0.6667, 0.4401], ["Si", 0.3333, 0.0, 0.4401], ["Si", 0.1667, 0.1667, 0.4401], ["Si", 0.3333, 0.5, 0.4401], ["Si", 0.5, 0.8333, 0.4401], ["Si", 0.5, 0.3333, 0.4401], ["Si", 0.6667, 0.6667, 0.4401], ["Si", 0.8333, 0.0, 0.4401], ["Si", 0.6667, 0.1667, 0.4401], ["Si", 0.8333, 0.5, 0.4401], ["Si", 0.0, 0.8333, 0.4401], ["Si", 0.0, 0.3333, 0.4401], ["C", 1.0, 0.5, 0.4263], ["C", 0.1667, 0.8333, 0.4263], ["C", 0.0, 0.0, 0.4263], ["C", 0.1667, 0.3333, 0.4263], ["C", 0.3333, 0.6667, 0.4263], ["C", 0.3333, 0.1667, 0.4263], ["C", 0.5, 0.5, 0.4263], ["C", 0.6667, 0.8333, 0.4263], ["C", 0.5, 1.0, 0.4263], ["C", 0.6667, 0.3333, 0.4263], ["C", 0.8333, 0.6667, 0.4263], ["C", 0.8333, 0.1667, 0.4263], ["Si", 1.0, 0.5, 0.3843], ["Si", 0.1667, 0.8333, 0.3843], ["Si", 0.0, 0.0, 0.3843], ["Si", 0.1667, 0.3333, 0.3843], ["Si", 0.3333, 0.6667, 0.3843], ["Si", 0.3333, 0.1667, 0.3843], ["Si", 0.5, 0.5, 0.3843], ["Si", 0.6667, 0.8333, 0.3843], ["Si", 0.5, 1.0, 0.3843], ["Si", 0.6667, 0.3333, 0.3843], ["Si", 0.8333, 0.6667, 0.3843], ["Si", 0.8333, 0.1667, 0.3843], ["C", 0.1667, 0.6667, 0.3703], ["C", 0.3333, 0.0, 0.3703], ["C", 0.1667, 0.1667, 0.3703], ["C", 0.3333, 0.5, 0.3703], ["C", 0.5, 0.8333, 0.3703], ["C", 0.5, 0.3333, 0.3703], ["C", 0.6667, 0.6667, 0.3703], ["C", 0.8333, 0.0, 0.3703], ["C", 0.6667, 0.1667, 0.3703], ["C", 0.8333, 0.5, 0.3703], ["C", 0.0, 0.8333, 0.3703], ["C", 0.0, 0.3333, 0.3703], ["H", 0.1667, 0.6667, 0.3466], ["H", 0.3333, 0.0, 0.3466], ["H", 0.1667, 0.1667, 0.3466], ["H", 0.3333, 0.5, 0.3466], ["H", 0.5, 0.8333, 0.3466], ["H", 0.5, 0.3333, 0.3466], ["H", 0.6667, 0.6667, 0.3466], ["H", 0.8333, 0.0, 0.3466], ["H", 0.6667, 0.1667, 0.3466], ["H", 0.8333, 0.5, 0.3466], ["H", 0.0, 0.8333, 0.3466], ["H", 0.0, 0.3333, 0.3466], ["Si", 0.999, 0.4988, 0.9992], ["Si", 0.1646, 0.8301, 0.9997], ["Si", 0.9975, 0.9964, 0.0013], ["Si", 0.164, 0.3322, 0.9998], ["Si", 0.331, 0.6635, 0.9999], ["Si", 0.3322, 0.1651, 0.0012], ["Si", 0.4952, 0.4979, 0.9999], ["Si", 0.667, 0.8336, 1.0], ["Si", 0.5018, 0.9995, 0.0013], ["Si", 0.6658, 0.331, 0.0004], ["Si", 0.8336, 0.664, 0.9991], ["Si", 0.8322, 0.165, 0.0012], ["C", 0.1654, 0.6647, 0.0136], ["C", 0.3322, 0.9975, 0.0136], ["C", 0.1648, 0.1653, 0.0137], ["C", 0.3303, 0.498, 0.0143], ["C", 0.4983, 0.8301, 0.0136], ["C", 0.4997, 0.3328, 0.0137], ["C", 0.6661, 0.6648, 0.0127], ["C", 0.8329, 0.9995, 0.0147], ["C", 0.6671, 0.1666, 0.0148], ["C", 0.8325, 0.4982, 0.0136], ["C", 0.9988, 0.8307, 0.0141], ["C", 0.9984, 0.3327, 0.0138], ["Si", 0.1663, 0.6661, 0.0556], ["Si", 0.3328, 0.9991, 0.0557], ["Si", 0.1661, 0.1666, 0.0558], ["Si", 0.3326, 0.4997, 0.0558], ["Si", 0.4995, 0.8322, 0.0557], ["Si", 0.5002, 0.3335, 0.0557], ["Si", 0.6667, 0.6663, 0.0552], ["Si", 0.8332, 0.9999, 0.0562], ["Si", 0.667, 0.167, 0.0562], ["Si", 0.8333, 0.4997, 0.0556], ["Si", 0.9996, 0.8325, 0.0558], ["Si", 0.9998, 0.3335, 0.0557], ["C", 0.1667, 0.5, 0.0697], ["C", 0.3333, 0.8333, 0.0697], ["C", 0.1667, 1.0, 0.0697], ["C", 0.3333, 0.3333, 0.0697], ["C", 0.5, 0.6667, 0.0697], ["C", 0.5, 0.1667, 0.0697], ["C", 0.6667, 0.5, 0.0697], ["C", 0.8333, 0.8333, 0.0697], ["C", 0.6667, 1.0, 0.0697], ["C", 0.8333, 0.3333, 0.0697], ["C", 0.0, 0.6667, 0.0697], ["C", 0.0, 0.1667, 0.0697], ["Si", 0.1667, 0.5, 0.1117], ["Si", 0.3333, 0.8333, 0.1117], ["Si", 0.1667, 1.0, 0.1117], ["Si", 0.3333, 0.3333, 0.1117], ["Si", 0.5, 0.6667, 0.1117], ["Si", 0.5, 0.1667, 0.1117], ["Si", 0.6667, 0.5, 0.1117], ["Si", 0.8333, 0.8333, 0.1117], ["Si", 0.6667, 1.0, 0.1117], ["Si", 0.8333, 0.3333, 0.1117], ["Si", 0.0, 0.6667, 0.1117], ["Si", 0.0, 0.1667, 0.1117], ["C", 0.1667, 0.6667, 0.1256], ["C", 0.3333, 0.0, 0.1256], ["C", 0.1667, 0.1667, 0.1256], ["C", 0.3333, 0.5, 0.1256], ["C", 0.5, 0.8333, 0.1256], ["C", 0.5, 0.3333, 0.1256], ["C", 0.6667, 0.6667, 0.1256], ["C", 0.8333, 0.0, 0.1256], ["C", 0.6667, 0.1667, 0.1256], ["C", 0.8333, 0.5, 0.1256], ["C", 0.0, 0.8333, 0.1256], ["C", 0.0, 0.3333, 0.1256], ["Si", 0.1667, 0.6667, 0.1675], ["Si", 0.3333, 0.0, 0.1675], ["Si", 0.1667, 0.1667, 0.1675], ["Si", 0.3333, 0.5, 0.1675], ["Si", 0.5, 0.8333, 0.1675], ["Si", 0.5, 0.3333, 0.1675], ["Si", 0.6667, 0.6667, 0.1675], ["Si", 0.8333, 0.0, 0.1675], ["Si", 0.6667, 0.1667, 0.1675], ["Si", 0.8333, 0.5, 0.1675], ["Si", 0.0, 0.8333, 0.1675], ["Si", 0.0, 0.3333, 0.1675], ["C", 1.0, 0.5, 0.1813], ["C", 0.1667, 0.8333, 0.1813], ["C", 0.0, 0.0, 0.1813], ["C", 0.1667, 0.3333, 0.1813], ["C", 0.3333, 0.6667, 0.1813], ["C", 0.3333, 0.1667, 0.1813], ["C", 0.5, 0.5, 0.1813], ["C", 0.6667, 0.8333, 0.1813], ["C", 0.5, 1.0, 0.1813], ["C", 0.6667, 0.3333, 0.1813], ["C", 0.8333, 0.6667, 0.1813], ["C", 0.8333, 0.1667, 0.1813], ["Si", 1.0, 0.5, 0.2233], ["Si", 0.1667, 0.8333, 0.2233], ["Si", 0.0, 0.0, 0.2233], ["Si", 0.1667, 0.3333, 0.2233], ["Si", 0.3333, 0.6667, 0.2233], ["Si", 0.3333, 0.1667, 0.2233], ["Si", 0.5, 0.5, 0.2233], ["Si", 0.6667, 0.8333, 0.2233], ["Si", 0.5, 1.0, 0.2233], ["Si", 0.6667, 0.3333, 0.2233], ["Si", 0.8333, 0.6667, 0.2233], ["Si", 0.8333, 0.1667, 0.2233], ["C", 0.1667, 0.6667, 0.2373], ["C", 0.3333, 0.0, 0.2373], ["C", 0.1667, 0.1667, 0.2373], ["C", 0.3333, 0.5, 0.2373], ["C", 0.5, 0.8333, 0.2373], ["C", 0.5, 0.3333, 0.2373], ["C", 0.6667, 0.6667, 0.2373], ["C", 0.8333, 0.0, 0.2373], ["C", 0.6667, 0.1667, 0.2373], ["C", 0.8333, 0.5, 0.2373], ["C", 0.0, 0.8333, 0.2373], ["C", 0.0, 0.3333, 0.2373], ["H", 0.1667, 0.6667, 0.261], ["H", 0.3333, 0.0, 0.261], ["H", 0.1667, 0.1667, 0.261], ["H", 0.3333, 0.5, 0.261], ["H", 0.5, 0.8333, 0.261], ["H", 0.5, 0.3333, 0.261], ["H", 0.6667, 0.6667, 0.261], ["H", 0.8333, 0.0, 0.261], ["H", 0.6667, 0.1667, 0.261], ["H", 0.8333, 0.5, 0.261], ["H", 0.0, 0.8333, 0.261], ["H", 0.0, 0.3333, 0.261], ["O", 0.4056, 0.621, 0.8521], ["O", 0.1561, 0.9972, 0.9183], ["O", 0.8336, 0.1628, 0.6452], ["Ti", 0.344, 0.4841, 0.9357], ["O", 0.5961, 0.1554, 0.7187], ["O", 0.533, 0.867, 0.6842], ["O", 0.6721, 0.3267, 0.9635], ["Ti", 0.1632, 0.1523, 0.6716], ["N", 0.6753, 0.0562, 0.7978], ["O", 0.3147, 0.8039, 0.9084], ["N", 0.1618, 0.4908, 0.9168], ["O", 0.8987, 0.5093, 0.863], ["Ti", 0.6758, 0.8975, 0.7794], ["O", 0.0128, 0.677, 0.9149], ["O", 0.1519, 0.8177, 0.9634], ["O", 0.4156, 0.3892, 0.8081], ["O", 0.86, 0.686, 0.6438], ["N", 0.3449, 0.6836, 0.6456], ["O", 0.8793, 0.4719, 0.7355], ["Ti", 0.6216, 0.1292, 0.8287], ["O", 0.4702, 0.1108, 0.9177], ["Ti", 0.8041, 0.4764, 0.9359], ["Ti", 0.5615, 0.6504, 0.8738], ["O", 0.1753, 0.6536, 0.8507], ["O", 0.1366, 0.9951, 0.6933], ["Ti", 0.1155, 0.008, 0.8501], ["Ti", 0.0478, 0.5864, 0.7221], ["O", 0.4721, 0.9228, 0.8502], ["O", 0.2302, 0.9275, 0.8685], ["Ba", 0.1563, 0.3572, 0.8649], ["Ti", 0.3104, 0.4364, 0.7861], ["O", 0.9829, 0.0662, 0.8566], ["Ti", 0.3457, 0.7334, 0.833], ["O", 0.8619, 0.8515, 0.9179], ["Ti", 0.5047, 0.691, 0.6644], ["O", 0.4784, 0.6126, 0.91], ["Ti", 0.005, 0.3268, 0.6644], ["O", 0.7344, 0.0136, 0.7171], ["Ti", 0.8286, 0.9779, 0.9388], ["O", 0.0327, 0.7227, 0.6976], ["O", 0.1236, 0.2729, 0.786], ["O", 0.6987, 0.4628, 0.9058], ["Ti", 0.3973, 0.9655, 0.8844], ["O", 0.524, 0.0128, 0.9657], ["Ti", 0.5267, 0.9712, 0.7203], ["O", 0.4314, 0.129, 0.8106], ["Ti", 0.3522, 0.8549, 0.6622], ["O", 0.369, 0.9628, 0.7521], ["O", 0.5081, 0.534, 0.6443], ["Ti", 0.193, 0.9062, 0.7269], ["O", 0.2835, 0.1961, 0.8542], ["O", 0.8324, 0.1617, 0.964], ["O", 0.6731, 0.3333, 0.8257], ["Ba", 0.7823, 0.622, 0.8143], ["O", 0.15, 0.3168, 0.6432], ["O", 0.678, 0.0082, 0.9153], ["O", 0.1566, 0.3363, 0.9635], ["Ti", 0.2909, 0.9978, 0.7891], ["Ti", 0.0679, 0.0769, 0.7791], ["Ti", 0.6435, 0.1326, 0.9369], ["O", 0.5055, 0.8316, 0.7531], ["O", 0.2664, 0.3006, 0.6969], ["Ti", 0.7428, 0.3362, 0.8772], ["O", 0.1887, 0.0486, 0.7539], ["O", 0.9799, 0.1462, 0.686], ["O", 0.984, 0.9808, 0.9647], ["O", 0.2203, 0.5761, 0.7405], ["Ti", 0.7911, 0.9863, 0.6813], ["O", 0.4733, 0.4919, 0.9642], ["Ti", 0.3227, 0.1604, 0.9263], ["O", 0.4856, 0.0063, 0.6419], ["Ti", 0.2852, 0.4655, 0.7165], ["O", 0.3098, 0.6115, 0.7964], ["O", 0.5306, 0.1935, 0.8673], ["O", 0.0129, 0.9917, 0.6434], ["Ti", 0.0439, 0.6907, 0.8719], ["Ba", 0.5572, 0.3558, 0.6886], ["O", 0.6837, 0.8524, 0.9643], ["O", 0.1787, 0.8363, 0.6439], ["O", 0.3152, 0.3206, 0.9147], ["Ti", 0.9952, 0.313, 0.9345], ["O", 0.331, 0.1664, 0.9651], ["Ti", 0.9758, 0.8211, 0.6713], ["O", 0.6418, 0.7562, 0.8022], ["O", 0.9987, 0.4984, 0.9623], ["O", 0.0004, 0.4721, 0.6436], ["N", 0.1208, 0.9905, 0.8087], ["O", 0.6948, 0.8396, 0.8691], ["Ti", 0.1883, 0.6591, 0.9344], ["O", 0.2935, 0.8329, 0.8021], ["O", 0.5739, 0.4938, 0.8563], ["O", 0.8483, 0.6593, 0.9625], ["Ti", 0.4772, 0.3034, 0.8399], ["O", 0.6689, 0.3385, 0.6447], ["N", 0.8186, 0.3189, 0.9167], ["Ti", 0.0068, 0.8367, 0.937], ["O", 0.3191, 0.6515, 0.9631], ["O", 0.4507, 0.5926, 0.7], ["Ba", 0.8553, 0.2367, 0.7529], ["O", 0.3147, 0.1764, 0.6452], ["O", 0.0804, 0.4287, 0.6993], ["Ti", 0.3038, 0.7467, 0.7652], ["O", 0.9711, 0.7894, 0.8544], ["N", 0.7727, 0.1776, 0.8599], ["O", 0.8797, 0.986, 0.7693], ["N", 0.954, 0.1543, 0.9118], ["O", 0.8355, 0.845, 0.69], ["N", 0.1254, 0.7445, 0.7513], ["Ti", 0.8142, 0.0427, 0.8771], ["O", 0.6768, 0.8411, 0.6436], ["O", 0.3294, 0.8929, 0.7011], ["O", 0.3681, 0.4339, 0.749]]}, "definitions": "The barrier for holes is the channel's valence edge less the insulator's, and that for electrons is the insulator's conduction edge less the channel's. By our own rule, the glass's valence edge passes over one filled level for every 20 anions, which in oxides usually puts it 0.2 to 0.7 eV under the highest, and with nitrogen can put it further. Its conduction edge passes over up to as many empty levels that are spread over fewer than ten atoms.", "run_times": ["r²SCAN and HSE06 on the channel's crystal (8 atoms): 8 s on 16 vCPUs (Intel Xeon).", "melt, quench and vibrations of the glass with PET-MAD, 6 runs (104 atoms): 1,143 to 1,700 s each on 4 vCPUs (Intel Xeon).", "r²SCAN relaxation of the glass in the DFT code, 6 runs (104 atoms): 230 to 716 s each on 16 vCPUs (AMD EPYC, Intel Xeon).", "levels of the glass in the DFT code, once with HSE06 and twice with dielectric-dependent PBE0, 6 runs (104 atoms): 308 to 1,973 s each on 16 vCPUs (AMD EPYC, Intel Xeon).", "melt and quench of the insulator on the channel with PET-MAD, 10 runs (280 atoms): 973 to 1,430 s each on 16 vCPUs (AMD EPYC, Intel Xeon).", "r²SCAN relaxation of the stack in the DFT code, 10 runs (376 atoms): 237 to 542 s each on 16 vCPUs (AMD EPYC, Intel Xeon)."]}